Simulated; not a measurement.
{"material": "amorphous SiO₂/largely crystalline HfO₂ with an oxide layer of 50% Ce and 50% Ga", "family": "dipole layers between amorphous silica and largely crystalline hafnia", "design": {"dopant": "Ce", "codopant": "Ga", "share": 50}, "added_cations_1e14_per_cm2": {"Ce": 3.63, "Ga": 3.63}, "method": "Learned potentials made this structure. NEP89 quenched the two films, and PET-MAD relaxed them, and then, with every mass set to 25 u, melted the middle of the stack at 5000 K, held it at 3200 K for 4.5 ps, cooled it to 1400 K in 9 ps and then to 100 K, and relaxed it. r²SCAN at 500 eV (PAW, Γ point, dipole correction) then relaxed it for up to 12 steps, towards 0.12 eV/Å. Atoms tagged 0 stayed where the potentials put them, and those tagged 2 moved as one body. The undoped stacks' and crystalline oxides' values were calculated beforehand in the DFT code, with the same PAW files. A threshold shift is the vacuum step of a blank, which is the same stack with a layer of HfO₂, less this stack's.", "check_against_measurements": "This method missed its check: for six elements, differences between mean shifts were 0.32 V off, where 0.25 was allowed and predicting no change gives 0.44. That supports a large change's direction, and not its size. The other quantities are unchecked. No measured shift was compared for Ce. No measured shift was compared for Ga.", "limits": "There is no silicon channel, gate metal or fixed charge, and the layer was put at the interface by hand. The potentials have no explicit long-range electrostatics. PET-MAD's energies favour large dipoles more than r²SCAN's do, so it probably exaggerates differences between layers. The slab's free faces can set its gap. The melt's height is fixed by an assumed volume for each oxide, which the added thickness mostly repeats.", "note": "This is one small glass. Its step scatters from glass to glass by 0.6 to 1.2 V, depending on the layer, so only the mean of many is a prediction. A state's shares are as the DFT code divides it among the atoms, and another division would give other shares.", "zero_of_the_shifts": "The blank only adds HfO₂ to HfO₂, which should shift nothing, yet its vacuum step lies 0.26 ± 0.05 V from that of the stack with no layer, for an unknown cause. So the zero of these shifts is unsure by about that much, and those from the blank were mostly more negative than the measured ones. This layer's mean shift is negative from the blank and positive from the stack with no layer, so the calculation doesn't show which way it moves a threshold.", "threshold_shift_of_all_cells_V": {"mean": -0.253, "standard_error": 0.059, "cells": 126, "mean_from_the_stack_with_no_layer": 0.024}, "r2SCAN": {"vacuum_step_hafnia_less_silica_eV": -1.01, "slab_gap_eV": 1.323, "highest_filled_state_shares": {"Si": 0.0, "O": 0.95, "Hf": 0.04, "Ga": 0.0, "Ce": 0.01}, "lowest_empty_state_shares": {"Si": 0.0, "O": 0.05, "Hf": 0.0, "Ga": 0.0, "Ce": 0.95}, "threshold_shift_V": -0.903, "largest_force_left_eV_per_angstrom": 0.098, "dopants": {"Ce": {"effective_coordination_number": 4.54, "oxygen_bond_angstrom": 2.225, "share_of_its_oxygens_on_Si": 0.58, "share_of_its_oxygens_on_Hf": 0.42}, "Ga": {"effective_coordination_number": 3.81, "oxygen_bond_angstrom": 1.839, "share_of_its_oxygens_on_Si": 0.4, "share_of_its_oxygens_on_Hf": 0.67}}, "Si_O_Si_bridges": 40, "oxygens_on_one_Si": 16, "O_O_bonds": 0}, "structure_from_the_learned_potentials": {"cell_angstrom": [10.5, 10.5, 29.0], "elements": "Si Si O O O O Si Si O Si Si Si O O Si O O O O O Si Si Si O Si Si O O Si Si O Si O O O O O Si Si O O O O O O O O O O O Si O Si O O O Si O O O Si O O O O O O O O Si Si O O O O O O O O Hf Hf O Hf Hf O O Hf O O Hf Hf O O O Hf O O O O O O O Hf O O Hf Hf Hf Hf O O Hf Hf O O O Hf Hf O O O O O O Hf O O Hf Hf O O O O Hf O O Hf O O O Hf O Hf O O Ga O O O Ga O Ce Ga Ce O O O O Ce Ce O Ga O O O O", "tags": "0101000101110111110101010110000011101111000110111011010110100001100110101222221122222221122112121212111111122221122122211121221212122111112211111111111111111111111111", "positions_angstrom": [[0.085, 1.847, 6.285], [1.354, 8.488, 9.429], [5.733, 1.923, 8.947], [1.473, 5.168, 10.528], [9.48, 2.924, 5.654], [9.494, 8.159, 6.225], [8.336, 3.964, 6.28], [9.941, 2.071, 11.568], [6.788, 7.422, 5.995], [2.96, 4.493, 10.742], [6.926, 1.863, 10.034], [2.448, 2.166, 12.618], [6.843, 3.628, 5.706], [6.726, 6.487, 10.573], [5.138, 6.868, 10.87], [2.67, 2.344, 14.228], [5.079, 7.375, 12.4], [9.479, 0.542, 11.244], [8.656, 5.58, 6.176], [4.207, 7.133, 15.141], [0.212, 9.227, 6.576], [0.182, 6.1, 10.942], [4.4, 2.756, 8.552], [10.203, 5.868, 12.456], [8.275, 7.118, 6.657], [8.071, 7.193, 9.89], [8.11, 7.805, 18.247], [4.267, 8.167, 5.213], [3.259, 9.254, 5.964], [3.869, 7.798, 8.332], [1.657, 8.867, 5.852], [5.261, 3.991, 5.967], [8.142, 0.629, 18.234], [8.241, 8.664, 10.596], [0.621, 9.106, 12.916], [4.216, 2.88, 5.342], [2.158, 9.466, 10.396], [3.832, 3.212, 14.949], [4.688, 8.017, 13.844], [3.4, 3.421, 9.619], [1.594, 2.156, 5.736], [10.28, 0.24, 6.089], [2.362, 7.375, 8.76], [4.771, 7.924, 9.692], [0.901, 2.063, 12.188], [8.092, 7.309, 8.277], [8.25, 1.569, 9.134], [2.992, 3.612, 12.092], [8.986, 2.804, 12.641], [3.715, 9.208, 7.534], [7.287, 9.792, 14.474], [7.971, 9.828, 12.984], [5.203, 6.975, 5.892], [7.943, 6.839, 13.813], [8.313, 3.641, 7.861], [6.848, 0.49, 10.932], [8.138, 10.113, 11.397], [0.012, 2.103, 7.886], [0.404, 7.593, 10.386], [4.516, 6.73, 7.332], [3.172, 1.799, 6.013], [5.078, 5.465, 5.267], [3.427, 1.845, 7.624], [9.128, 5.935, 10.226], [9.916, 3.114, 10.24], [3.462, 0.288, 5.456], [4.916, 3.97, 7.579], [5.936, 8.905, 14.341], [6.997, 3.258, 10.877], [9.313, 2.744, 8.754], [7.868, 5.966, 15.173], [0.502, 9.185, 8.194], [5.388, 0.698, 18.004], [4.281, 4.255, 21.974], [1.804, 2.5, 23.732], [4.613, 6.005, 23.786], [9.863, 2.497, 23.786], [1.804, 6.002, 23.732], [3.128, 0.79, 12.213], [9.42, 6.139, 18.25], [3.17, 9.502, 22.259], [7.053, 9.503, 23.73], [5.758, 7.751, 23.36], [0.506, 4.247, 23.361], [4.28, 0.753, 21.975], [1.753, 7.752, 21.773], [0.506, 7.748, 23.36], [1.289, 9.898, 15.641], [8.192, 2.441, 20.046], [0.509, 0.748, 23.361], [8.421, 9.5, 22.258], [0.446, 2.638, 19.524], [6.604, 0.72, 15.046], [9.533, 0.749, 21.974], [4.198, 2.47, 18.489], [7.003, 7.748, 21.773], [8.61, 2.361, 16.315], [1.804, 9.5, 23.732], [0.126, 7.861, 18.086], [7.055, 6.003, 23.733], [8.109, 5.985, 20.087], [2.884, 9.48, 20.047], [6.903, 4.204, 19.594], [1.117, 7.108, 15.114], [8.409, 4.243, 18.187], [1.524, 7.727, 19.609], [1.576, 4.473, 19.658], [3.169, 6.004, 22.259], [5.756, 0.751, 23.361], [4.612, 9.501, 23.785], [7.051, 2.5, 23.73], [4.156, 9.438, 18.423], [6.768, 0.704, 19.698], [9.864, 5.998, 23.783], [1.753, 4.251, 21.776], [3.998, 9.702, 16.337], [8.42, 2.498, 22.26], [8.42, 5.999, 22.258], [4.61, 2.504, 23.787], [8.138, 9.494, 20.181], [2.928, 2.436, 20.143], [3.284, 8.842, 13.626], [9.531, 4.247, 21.975], [5.64, 2.463, 19.913], [3.17, 2.503, 22.258], [7.003, 0.75, 21.774], [5.681, 5.864, 19.397], [5.755, 4.252, 23.362], [9.355, 2.331, 18.187], [7.0, 4.252, 21.776], [0.602, 4.972, 17.78], [1.753, 0.753, 21.774], [9.531, 7.75, 21.971], [6.706, 7.666, 19.646], [2.781, 7.898, 17.805], [4.252, 2.198, 16.228], [1.446, 0.812, 19.711], [2.994, 4.112, 18.137], [4.282, 7.753, 21.972], [9.863, 9.498, 23.785], [9.382, 9.431, 18.566], [0.115, 0.55, 18.02], [2.513, 8.33, 15.698], [5.616, 9.481, 19.897], [0.354, 9.524, 19.995], [5.12, 0.529, 16.071], [6.513, 5.713, 16.057], [8.471, 9.27, 15.413], [9.1, 6.309, 16.151], [1.391, 0.862, 16.622], [2.829, 6.08, 20.095], [8.122, 4.642, 12.19], [2.223, 9.696, 12.224], [4.724, 5.978, 17.322], [0.804, 2.557, 16.545], [3.12, 4.54, 15.581], [4.125, 5.62, 10.772], [5.428, 7.906, 17.961], [9.986, 8.009, 14.2], [6.895, 3.151, 15.78], [5.252, 3.504, 14.282], [1.691, 4.12, 16.636], [2.73, 0.824, 18.09], [8.026, 4.462, 14.453], [5.7, 3.812, 17.799], [0.281, 6.063, 19.921]]}, "structure_after_r2SCAN": {"cell_angstrom": [10.5, 10.5, 29.0], "elements": "Si Si O O O O Si Si O Si Si Si O O Si O O O O O Si Si Si O Si Si O O Si Si O Si O O O O O Si Si O O O O O O O O O O O Si O Si O O O Si O O O Si O O O O O O O O Si Si O O O O O O O O Hf Hf O Hf Hf O O Hf O O Hf Hf O O O Hf O O O O O O O Hf O O Hf Hf Hf Hf O O Hf Hf O O O Hf Hf O O O O O O Hf O O Hf Hf O O O O Hf O O Hf O O O Hf O Hf O O Ga O O O Ga O Ce Ga Ce O O O O Ce Ce O Ga O O O O", "tags": "0101000101110111110101010110000011101111000110111011010110100001100110101222221122222221122112121212111111122221122122211121221212122111112211111111111111111111111111", "positions_angstrom": [[0.085, 1.847, 6.285], [1.367, 8.503, 9.41], [5.733, 1.923, 8.947], [1.506, 5.175, 10.455], [9.48, 2.924, 5.654], [9.494, 8.159, 6.225], [8.336, 3.964, 6.28], [9.982, 1.998, 11.522], [6.788, 7.422, 5.995], [2.976, 4.5, 10.711], [6.936, 1.805, 10.01], [2.508, 2.127, 12.496], [6.843, 3.628, 5.706], [6.756, 6.414, 10.497], [5.187, 6.836, 10.814], [2.727, 2.229, 14.113], [5.191, 7.341, 12.336], [9.516, 0.484, 11.155], [8.656, 5.58, 6.176], [4.257, 7.085, 15.01], [0.212, 9.227, 6.576], [0.224, 6.1, 10.882], [4.4, 2.756, 8.552], [10.255, 5.825, 12.388], [8.275, 7.118, 6.657], [8.097, 7.15, 9.868], [8.131, 7.733, 17.996], [4.267, 8.167, 5.213], [3.259, 9.254, 5.964], [3.869, 7.798, 8.332], [1.657, 8.867, 5.852], [5.261, 3.991, 5.967], [8.168, 0.602, 17.974], [8.269, 8.6, 10.597], [0.733, 9.113, 12.816], [4.216, 2.88, 5.342], [2.204, 9.504, 10.313], [3.896, 3.162, 14.75], [4.778, 7.998, 13.757], [3.405, 3.401, 9.622], [1.594, 2.156, 5.736], [10.28, 0.24, 6.089], [2.362, 7.375, 8.76], [4.795, 7.918, 9.675], [0.97, 1.95, 12.068], [8.092, 7.309, 8.277], [8.26, 1.551, 9.104], [2.971, 3.634, 12.072], [9.053, 2.71, 12.621], [3.715, 9.208, 7.534], [7.377, 9.758, 14.427], [8.079, 9.789, 12.948], [5.203, 6.975, 5.892], [7.949, 6.818, 13.629], [8.313, 3.641, 7.861], [6.878, 0.422, 10.894], [8.181, 10.062, 11.354], [0.012, 2.103, 7.886], [0.434, 7.612, 10.393], [4.516, 6.73, 7.332], [3.172, 1.799, 6.013], [5.078, 5.465, 5.267], [3.427, 1.845, 7.624], [9.185, 5.917, 10.162], [9.908, 3.107, 10.242], [3.462, 0.288, 5.456], [4.916, 3.97, 7.579], [6.028, 8.863, 14.289], [7.034, 3.185, 10.868], [9.313, 2.744, 8.754], [7.886, 5.955, 14.99], [0.502, 9.185, 8.194], [5.418, 0.649, 17.791], [4.299, 4.193, 21.717], [1.822, 2.438, 23.475], [4.632, 5.943, 23.529], [9.881, 2.436, 23.53], [1.823, 5.94, 23.476], [3.264, 0.806, 12.041], [9.448, 6.078, 18.014], [3.189, 9.44, 22.002], [7.071, 9.441, 23.474], [5.776, 7.689, 23.104], [0.525, 4.185, 23.105], [4.299, 0.691, 21.718], [1.771, 7.69, 21.516], [0.524, 7.686, 23.103], [1.3, 9.83, 15.44], [8.227, 2.39, 19.791], [0.527, 0.686, 23.105], [8.44, 9.439, 22.002], [0.477, 2.587, 19.275], [6.673, 0.692, 14.921], [9.551, 0.687, 21.717], [4.226, 2.415, 18.278], [7.022, 7.686, 21.516], [8.668, 2.319, 16.048], [1.822, 9.438, 23.475], [0.154, 7.797, 17.822], [7.073, 5.942, 23.476], [8.137, 5.923, 19.834], [2.894, 9.432, 19.798], [6.944, 4.14, 19.355], [1.177, 7.045, 14.912], [8.435, 4.179, 17.922], [1.532, 7.673, 19.36], [1.595, 4.419, 19.41], [3.188, 5.942, 22.002], [5.774, 0.689, 23.104], [4.631, 9.439, 23.529], [7.069, 2.438, 23.474], [4.186, 9.381, 18.209], [6.809, 0.652, 19.451], [9.882, 5.937, 23.527], [1.771, 4.189, 21.519], [4.026, 9.662, 16.131], [8.438, 2.436, 22.003], [8.439, 5.937, 22.002], [4.629, 2.442, 23.53], [8.162, 9.432, 19.902], [2.951, 2.362, 19.896], [3.393, 8.844, 13.495], [9.549, 4.185, 21.718], [5.673, 2.412, 19.69], [3.189, 2.441, 22.002], [7.021, 0.688, 21.518], [5.715, 5.808, 19.17], [5.774, 4.19, 23.106], [9.407, 2.28, 17.932], [7.019, 4.191, 21.519], [0.644, 4.931, 17.525], [1.772, 0.691, 21.517], [9.55, 7.688, 21.715], [6.744, 7.624, 19.406], [2.816, 7.838, 17.58], [4.344, 2.173, 16.032], [1.465, 0.746, 19.462], [3.026, 4.051, 17.895], [4.3, 7.691, 21.715], [9.881, 9.437, 23.529], [9.395, 9.374, 18.261], [0.145, 0.503, 17.762], [2.537, 8.29, 15.514], [5.637, 9.433, 19.668], [0.36, 9.466, 19.713], [5.15, 0.483, 15.876], [6.546, 5.686, 15.88], [8.546, 9.237, 15.383], [9.144, 6.284, 15.927], [1.431, 0.819, 16.384], [2.852, 6.023, 19.826], [8.21, 4.575, 12.106], [2.329, 9.719, 12.126], [4.735, 5.914, 17.139], [0.837, 2.512, 16.31], [3.171, 4.492, 15.347], [4.154, 5.606, 10.742], [5.448, 7.844, 17.746], [10.04, 7.992, 14.046], [6.932, 3.101, 15.604], [5.308, 3.445, 14.061], [1.732, 4.065, 16.39], [2.761, 0.778, 17.84], [8.065, 4.448, 14.301], [5.734, 3.768, 17.58], [0.296, 6.0, 19.676]]}, "run_times": ["melt and quench of 2 cells with the learned potential PET-MAD, 64 runs (166 atoms): 2,570 to 5,156 s each on 4 vCPUs (AMD EPYC, Intel Xeon).", "r²SCAN relaxation, 128 runs (166 atoms): 388 to 4,850 s each on 16 vCPUs (AMD EPYC, Intel Xeon).", "HSE06 single point, 4 runs (166 atoms): 879 to 1,239 s each on 16 vCPUs (AMD EPYC, Intel Xeon)."]}